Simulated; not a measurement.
{"formula": "La2MoO6", "space_group": "I4_1/acd", "property": "electric field gradients and quadrupole couplings", "method": {"name": "r²SCAN", "program": "dft", "known_error": "In our tests on 74 crystals, 83 quadrupole couplings of various elements lay typically 10% from the measured ones, and within 25% four times in five, though small ones can be far off."}, "notes": ["The gradients are for atoms at rest. Vzz is the tensor's principal value of largest size. A coupling is the size of eQVzz/h, for the isotope's tabulated quadrupole moment Q (Stone, IAEA, INDC(NDS)-0833, 2021). A site's number counts its element's sites in the structure's order.", "The remaining notes are on the crystal's structure and ground state.", "In a wide-gap oxide of Ti, V, Nb, Ta, Mo or W, the gap in r²SCAN is typically 0 to 15% below the measured edge of absorption, by our tests."], "caution": "Some of these results are doubtful; see the notes after them.", "structure": {"origin_choice": 2, "cell": {"a": 5.799, "c": 32.122}, "sites": [["La", "16d", 0, 0.25, 0.0385], ["Mo", "8a", 0, 0.25, 0.375], ["O", "16e", 0.2441, 0, 0.25], ["O", "32g", 0.1667, 0.0816, 0.8398]], "relaxed_in": "r²SCAN", "starting_structure": "a calculated one from the Materials Project"}, "values": {"sites": {"La": {"Vzz_1e21_V_per_m2": 6.25, "asymmetry": 0.44, "Vzz_axis": "along c", "isotope": "139La", "quadrupole_coupling_size_MHz": 31.2, "highest_NQR_line_MHz": 6.54}, "Mo": {"Vzz_1e21_V_per_m2": -10.3, "asymmetry": 0.0, "isotope": "95Mo", "quadrupole_coupling_size_MHz": 5.47, "highest_NQR_line_MHz": 1.64}, "O1": {"Vzz_1e21_V_per_m2": 0.79, "asymmetry": 0.56, "isotope": "17O", "quadrupole_coupling_size_MHz": 0.49, "highest_NQR_line_MHz": 0.14}, "O2": {"Vzz_1e21_V_per_m2": -3.14, "asymmetry": 0.86, "isotope": "17O", "quadrupole_coupling_size_MHz": 1.94, "highest_NQR_line_MHz": 0.525}}}, "ground_state": {"method": "r²SCAN", "program": "dft", "energy_above_hull_meV_per_atom": 0, "magnetic_order": "none"}, "notes_on_the_results": {"notes": ["Where the asymmetry is near 1, Vzz's sign and axis say little."]}, "run_times": {"this_property": ["r²SCAN single point with electric field gradients (36 atoms, 100 k-points): 13 s on 16 vCPUs (AMD EPYC)."]}}